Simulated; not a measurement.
{"fragment": "Al(CH3)3", "formula": "AlC3H9", "covered_by": "Br*, 7 in the cell, or 6.3 a nm²", "face": "Mo(321)", "about": "Part of a network of reactions for the thermal atomic layer deposition of Mo on itself. The slab was cut from the crystal at rev-vdW-DF2's lattice (a = 3.149 Å), and is 8.2 Å thick, with its lowest 45% of atoms held. It has narrow (110) terraces, between close-packed steps. In rev-vdW-DF2's tests of this slab with Cl, CO and an adatom, a finer k-mesh than the energies' moved an energy of adsorption by up to 0.02 eV (0.9%), a wider cell (where the site was the same) by 0.010 eV (0.5%), and more held layers by 0.007 eV (0.4%), where the percentages are of those energies' mean size.", "method": "Plane-wave PAW DFT in our DFT code. rev-vdW-DF2 made the structures and vibrations, from starts that learned potentials proposed, and r²SCAN+rVV10, optB88-vdW and RPBE are single points on those structures. optB88-vdW is close kin to rev-vdW-DF2, so their agreement shows little. RPBE has no dispersion, so it binds large fragments too weakly, to the slab and to each other. A star marks what is adsorbed. Energies are electronic, with no zero-point energy unless they say so. PET-MAD ran with D3 dispersion. The slab is Mo66, with its lowest 30 atoms held, in a cell of 1.11 nm² by 27.5 Å, with a dipole correction. Its k-mesh is 2×2 shifted for structures and 3×3 for energies, which are extrapolated from a Gaussian smearing of 0.2 eV. Each energy had a search for lower electronic states. rev-vdW-DF2's also tested for a magnet, and the other methods have spin only where it found one. In a bond or a structure the slab's atoms are marked (s) and the layer's (l), and z is from the slab's highest atom under the layer alone. Atoms count as bonded within 1.22 times the sum of their covalent radii plus 0.1 Å, and hollows of different stacking aren't told apart. Wavenumbers are with the slab held still, so by the reduced mass the stretch of a bond to one of its atoms is too low, by up to about half where that atom is much the lighter. The layer is held still too, so the stretch of a heavy atom's bond to one of its light atoms can be several times too low. The layer's copies are spectators, and whatever the equation names is added to them. Every structure has that same count, which stay whole on the slab but are arranged anew, and its energy is taken against the layer alone, as its own search arranged it, which needn't be the lowest way. What is added can squeeze the spectators into the rest of a small cell, which can cost more than on a wide face at this coverage. Only a metal atom that is added, bare or in a complex, may bond to spectators, and not if one of its ligands is their like. Any other bond to one counts as another species, and so as another step. Whether such a layer would form, or last at a process's temperature, isn't tested here.", "the_layer_alone_in_rev-vdW-DF2": {"copies_by_their_bonds": {"Br to 3 Mo": 4, "Br to 2 Mo": 3}}, "known_errors": ["Against 9 binding energies of H, O and small molecules on Ru, Rh and Ir, derived from measurements, the mean absolute error was 0.33 eV (29% of the mean size) in rev-vdW-DF2, 0.49 (43%) in r²SCAN+rVV10, 0.33 (29%) in optB88-vdW and 0.29 (25%) in RPBE. In rev-vdW-DF2, all of them were too strong. RPBE's error is mostly that of NH₃ and two alkanes, which it binds too weakly or not at all. In rev-vdW-DF2, 7 differences between them of over 0.2 eV (0.61 on average) were 25% off, and 100% had the right sign. So rev-vdW-DF2 missed our pass mark (0.2 eV and 25%, with differences under 50% off and 85% right in sign). Trends between faces are barely tested. No measured case had a halogen, a precursor or a large ligand, or was on Mo or a compound.", "In all 26 whole reactions that were checked against tabulated enthalpies (of metal halides, carbonyls and RuO₄), all four methods put the way from the gaseous precursor to the film too far uphill, by a mean 1.6 to 1.9 eV a molecule (47% to 57% of the mean size). Their spread doesn't show this error, and how it's shared among the steps is unknown.", "That check is of clean faces. Among spectators only two values were checked, water's binding among O on Ru and CO's barrier to burning among O on Rh (with 0.44 of a layer, against the measured 0.5), and the mean absolute error was 0.18 eV (20% of the mean size) in rev-vdW-DF2, 0.33 (37%) in r²SCAN+rVV10, 0.18 (21%) in optB88-vdW and 0.27 (30%) in RPBE. These are too few for a pass.", "A lower arrangement may exist. A fragment that is no step's reactant has seldom had such a start.", "Of 161 random states and tops on covered faces, a search twice as long from another seed found one lower by over 0.1 eV for 29 (18%), by 1.12 eV at most, and only a higher one for 25. It found one for 1 of the 2 that had none.", "In 14 random cases with no spin in the narrower cells, VASP's r²SCAN+rVV10 gave the saddles' heights over their two ends within 0.008 eV of this program's on average (1.0% of their mean size), and 0.04 eV at worst."], "search": "The learned potential PET-MAD relaxed 56 starts, and then 32 changes to the lowest. The starts brought the free molecule down onto the layer or into a hole in it, or took its poses from the clean face, so a lower form may lie behind a barrier. Some were set aside, as it broke up (3 starts). Another learned potential relaxed the lowest again. DFT relaxed 6 of the proposed structures.", "reaction": "Al(CH3)3(g) → Al(CH3)3*", "its_energy_eV": {"covered": {"rev-vdW-DF2": -0.7, "r²SCAN+rVV10": -1.02, "optB88-vdW": -0.56, "RPBE": 1.34, "range": "2.36 eV, 261% of their mean size (0.46 eV without RPBE)", "signs": "differ, but only by RPBE's"}, "clean": {"rev-vdW-DF2": -2.46, "r²SCAN+rVV10": -2.84, "optB88-vdW": -2.37, "RPBE": -1.29}}, "rise_from_the_clean_face_eV": {"rev-vdW-DF2": 1.76, "r²SCAN+rVV10": 1.82, "optB88-vdW": 1.81, "RPBE": 2.63, "range": "0.87 eV, 43% of their mean size (0.06 eV without RPBE)", "signs": "agree"}, "entrance": "PET-MAD pressed the molecule through the layer onto the slab and lifted it off in several ways, and DFT relaxed only the highest point of the lowest one or two, with the height of its centre held and springs that keep its bonds from stretching far, which can raise it. A point whose layer then moved by over 0.8 Å is passed over, so the easiest way in may be lower. It lay 4.6 Å from the slab, and at -0.25 eV against the free molecule in rev-vdW-DF2. So no clear barrier over the gas was seen, but the potential may hide one further in.", "in_rev-vdW-DF2": {"bonded": "Al to 5 Mo; C to 1 Mo (×3); H to 1 Mo", "bonded_on_the_clean_face": "Al to 4 Mo; C to 1 Mo (×2)", "bonds_to_the_slab_Å": {"Al1–Mo(s)": [2.67, 2.77, 2.81, 2.88, 3.12], "C2–Mo(s)": [2.6], "H4–Mo(s)": [2.17], "C6–Mo(s)": [2.33], "C10–Mo(s)": [2.45]}, "own_bonds_Å": {"Al1–C2": 2.03, "Al1–C6": 2.21, "Al1–C10": 2.05}, "bader_charge_e": 0.02, "bader_charges_e": {"Al1": 1.99, "C2": -0.74, "C6": -0.64, "C10": -0.71}, "work_function_eV": {"the_layer_alone": 4.72, "with_it": 4.5}, "wavenumbers_cm-1": "117 159 183 189 209 213 261 266 268 302 359 387 401 491 527 536 554 604 614 642 668 1183 1201 1224 1314 1326 1361 1374 1390 1400 2705 2775 2864 2920 2939 2941 3000 3046 3048", "to_the_nearest_spectators_Å": ["H11–Br(l) 2.75", "H11–Br(l) 2.80", "C6–Br(l) 3.22"], "structure_Å": "Al1 0.00 0.00 0.93; C2 1.84 -0.31 1.72; H3 1.76 0.27 2.66; H4 2.82 0.08 1.34; H5 2.04 -1.36 1.97; C6 -1.63 -0.69 2.25; H7 -2.00 -1.68 2.57; H8 -2.31 0.09 2.61; H9 -0.70 -0.59 2.85; C10 -0.43 1.91 1.54; H11 -0.19 2.95 1.22; H12 -1.50 1.90 1.73; H13 0.13 1.86 2.50; Mo(s) -0.64 -0.28 -1.65; Mo(s) 0.34 2.15 -0.77; Mo(s) 2.31 0.36 -0.75; Mo(s) -0.65 -2.88 -0.09; Mo(s) -2.48 -1.06 0.11; Br(l) -2.34 4.64 1.43; Br(l) 2.28 3.77 2.25; Br(l) -4.75 -1.26 1.67"}, "doubts": ["Some of these results are doubtful; see the notes after them."], "notes_on_the_results": {"doubts": ["In rev-vdW-DF2 1 of 6 starts of Al(CH3)3* didn't stay as they were. The lowest of those became Al(CH3)* + 2 CH3*, 0.40 eV below the given state, which may be short-lived.", "In rev-vdW-DF2 1 of 5 starts of Al(CH3)3* on the clean face didn't stay as they were. The lowest of those became Al(CH3)2* + CH3*, 0.77 eV below the given state, which may be short-lived."]}, "run_times": ["a search for a fragment's layers with the learned potential PET-MAD (80 atoms): 1,200 s on 16 vCPUs (AMD EPYC).", "anneals by molecular dynamics, and relaxations with a learned potential, and not DFT (73 atoms): 96 s on one shared H100.", "relaxations with a learned potential, and not DFT, 2 runs (73 to 86 atoms): 1 to 2 s each on one shared H100.", "rev-vdW-DF2 relaxation of a slab in our DFT code, 11 runs (73 to 86 atoms): 66 to 480 s each on 16 vCPUs (AMD EPYC, Intel Xeon).", "rev-vdW-DF2 single point on a slab in our DFT code, with a search for lower electronic states, 7 runs (73 to 86 atoms): 27 to 841 s each on 16 vCPUs (AMD EPYC, Intel Xeon).", "a search for a fragment's poses with the learned potential PET-MAD (79 atoms): 690 s on 16 vCPUs (AMD EPYC).", "a search for a fragment's poses among spectators with the learned potential PET-MAD (86 atoms): 499 s on 16 vCPUs (AMD EPYC).", "r²SCAN+rVV10 single point on a slab in our DFT code, with a search for lower electronic states, 4 runs (73 to 86 atoms): 148 to 345 s each on 16 vCPUs (AMD EPYC, Intel Xeon).", "optB88-vdW single point on a slab in our DFT code, with a search for lower electronic states, 4 runs (73 to 86 atoms): 55 to 216 s each on 16 vCPUs (AMD EPYC, Intel Xeon).", "RPBE single point on a slab in our DFT code, with a search for lower electronic states, 4 runs (73 to 86 atoms): 44 to 182 s each on 16 vCPUs (AMD EPYC, Intel Xeon).", "rev-vdW-DF2 force constants of an adsorbate by finite differences in our DFT code, 3 runs (86 atoms): 411 to 1,365 s each on 16 vCPUs (AMD EPYC, Intel Xeon).", "rev-vdW-DF2 relaxation with a molecule's height held in our DFT code, with the learned potential PET-MAD choosing the steps, 2 runs (86 atoms): 452 to 605 s each on 16 vCPUs (Intel Xeon)."]}